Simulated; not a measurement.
{"formula": "BaTe3", "space_group": "P-42_1m", "property": "point defect", "of": {"defect": "I on Te's site", "site": ["Te", "4e", 0.2001, 0.7001, 0.4961]}, "method": {"name": "r²SCAN+rVV10 supercell at one k-point, searched from several starting structures in PBEsol, corrected for its size, and set against HSE06's band edges", "program": "VASP 6.6.1, with our DFT code for the band edges and the permittivity, and pydefect 0.10.1 for the correction", "known_error": "Twenty donors' levels were 0.15 eV from measured ones on average, but the seven deeper than 0.1 eV were 0.4 off and the worst 1.4; formation energies were 0.5 eV off for Schottky and Frenkel pairs, nearly all in halides, and a like calculation of neutral oxygen vacancies was 0.8 eV off."}, "notes": ["Charges from +1 to −1 were calculated, in a supercell of 48 atoms whose images lie 11.3 Å apart. There, at one mean-value k-point, away from Γ, VASP relaxed twelve defect structures with PBEsol, and then, with r²SCAN+rVV10, the best at each charge that the defect held. A relaxation stops, often at its first step in the second functional, once it is predicted to gain under 4 meV more in the first or 8 meV in the second, and that gain is counted. One that runs out of steps may have up to 50 meV left. The size correction (after Kumagai and Oba) uses a static permittivity of 20 to 25 by axis. Of two sites it is on the one that is lowest at a charge of +1, by 1.18 eV in PBEsol. Its other charges were started only there, and on another site its levels may differ.", "Only the nearest neighbours are listed, so longer bonds may be left out.", "The remaining notes are on the crystal's structure and ground state.", "Without spin–orbit coupling, a narrow gap in r²SCAN+rVV10 of a compound of Sb, Te, Hg or Tl can be too wide as well as too narrow."], "caution": "Some of these results are doubtful; see the notes after them.", "structure": {"cell": {"a": 7.967, "c": 4.415}, "sites": [["Ba", "2a", 0, 0, 0], ["Te", "2c", 0, 0.5, 0.1175], ["Te", "4e", 0.2001, 0.7001, 0.4961]], "relaxed_in": "r²SCAN+rVV10", "starting_structure": "a calculated one from the Materials Project"}, "values": {"host_band_gap_eV": 1.5, "stable_charges": [1, 0], "further_charges_may_be_stable": true, "transition_levels": [{"charges": "+1/0", "above_valence_band_eV": 1.04, "below_conduction_band_eV": 0.45}], "formation_energy_with_fermi_level_at_valence_band_top_eV": {"+1": -0.01, "0": 1.04}, "formation_energy_with_fermi_level_in_mid_gap_eV": 0.74, "growth_for_these_energies": {"favours_the_defect": "most", "chemical_potentials_from_elements_at_0_K_eV": {"I": -1.06, "Te": -0.04}, "in_equilibrium_with": ["I₂ gas at 1000 K and 1 bar", "solid BaTe₂ from the Materials Project"]}, "unpaired_electrons": {"+1": 0, "0": 1}, "capture_of_a_carrier": {"charge_before": 0, "captures": "hole", "zero_phonon_line_eV": 1.04, "relaxation_energy_eV": 0.4, "mean_phonon_energy_meV": 8, "huang_rhys_factor": 48.4, "classical_barrier_to_nonradiative_capture_eV": 0.26, "emission_peak_if_radiative_eV": 0.64, "emission_width_at_300_K_eV": 0.34}}, "ground_state": {"method": "r²SCAN+rVV10", "program": "our DFT code", "energy_above_hull_meV_per_atom": 0, "magnetic_order": "none"}, "notes_on_the_results": {"notes": ["Aligned by the mean electrostatic potential, HSE06's valence-band top lies 0.26 eV below r²SCAN+rVV10's, and its conduction-band bottom 0.19 eV above r²SCAN+rVV10's, whose gap is 1.05 eV with the supercell's settings. These values leave out spin–orbit coupling, which narrows the ground state's gap by 0.10 eV. Unless it is said below, a deep level stays put while those edges move, so its depth changes by that edge's shift.", "No negative state was found to be stable in the gap (though the crossing (0/−1) lies only 0.10 eV inside the conduction band).", "At a charge of +1, it has 3 Te at 3.20 to 3.90 Å and 4 Ba at 3.65 to 3.68 Å, where Te had 3 Te at 2.81 to 3.78 Å and 4 Ba at 3.62 Å. At a charge of 0, with one unpaired electron and 46% of the atoms' spin on one Te, it has 7 Te at 3.37 to 4.09 Å and 4 Ba at 3.56 to 3.65 Å, where Te had 7 Te at 2.81 to 4.06 Å and 4 Ba at 3.62 Å.", "At a charge of 0 the defect can capture a hole from the valence-band top, which frees 1.04 eV. The atoms then move, by 6.6 amu^½ Å in mass-weighted distance, and give 0.40 eV to phonons, so the emission peaks at 0.64 eV. Of that relaxation, 0.06 eV is the correction for the cell's size, mostly for the ions' polarisation beyond it. The motion and its forces are only those within the cell. By the forces that set off that motion, the phonons' mean energy is 8 meV, and so the Huang–Rhys factor is 48. That makes the band 0.14 eV wide at half its height in the cold, and 0.34 eV at 300 K. The two states' parabolas cross 0.26 eV up, which is the classical barrier to capture without light. Any error in HSE06's gap passes into these energies. Stiff modes rule the phonons' mean energy, so the Huang–Rhys factor is a lower bound. In our tests in GaN, this method's emission peaks were 0.15 to 0.9 eV too low.", "At a charge of −1 the extra electrons spread widely from each of the search's usual starting structures that settled in PBEsol, whose conduction band lies too low. So four distorted starting structures were relaxed again at a k-point where that band lies 0.22 eV higher. The lowest structure that kept those electrons localised gave no such state back at the usual k-point, with its atoms held. A DX centre isn't ruled out.", "These numbers aren't settled, and are only for information. With the Fermi level at the valence-band top, the formation energy came out at 2.63 eV at a charge of −1.", "I₂ is taken as no richer than at 1000 K and 1 bar, and all else is at 0 K. With the Fermi level less than 0.01 eV above the valence-band top its energy is below zero, so it would form until it had pushed the Fermi level back."]}, "run_times": {"this_property": ["Our DFT code, r²SCAN single point, 2 runs (8 atoms): 7 s (45 k-points) and 15 s (160 k-points) on 4 vCPUs (AMD EPYC).", "Our DFT code, r²SCAN single point with band energies, 5 runs (8 atoms): from 9 s (45 k-points, bands at 13 k-points) to 17 s (45 k-points, bands at 41 k-points) on 4 vCPUs, summing to 69 s.", "Our DFT code, HSE06 single point with band energies (8 atoms, 54 k-points, bands at 6 k-points): 2.2 min on 16 vCPUs (AMD EPYC).", "Our DFT code, r²SCAN DFPT Γ-point phonons, permittivity and Born charges with their ground state (8 atoms, 80 k-points, further k-points of its own for the field's response): 3.0 min on 4 vCPUs (Intel Xeon 6975P-C).", "pydefect, finite-size charge corrections, 24 runs: 2 to 4 s each on 4 vCPUs (AMD EPYC), summing to 74 s.", "Its runs, timed or not, include those on the perfect crystal, and any on an element, but not those behind its hull of competing phases."]}}